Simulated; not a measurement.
{"formula": "TiMnPt2Ga2", "space_group": "P-3m1", "property": "Bader charges", "method": {"name": "r²SCAN, with Bader's analysis of the density", "program": "our DFT code", "known_error": "In our tests on over 100 crystals, our DFT code's and VASP's mean charges of an element differed by 0.01 e in the median, and by about 0.3 e at most, in perchlorates, where our DFT code's match a calculation with all the electrons."}, "notes": ["A Bader charge is not an oxidation state: in a salt it's usually smaller, and in an alloy it also counts how the atoms share the space.", "Our own script averages the atoms' charges, and gives any maximum of the density on a bond between two like atoms of a non-metal or metalloid to those atoms.", "Electrons between the atoms, as in an electride, count as an atom's unless the density has a maximum there.", "The values leave out spin–orbit coupling.", "The remaining notes are on the crystal's structure and ground state.", "r²SCAN can give a metal moments that are too large, or that the real one lacks, and can choose the wrong order."], "values": {"mean_charges_e": {"Ti": 1.41, "Mn": 0.74, "Pt": -1.48, "Ga": 0.41}, "mean_basin_volumes_Å3": {"Ti": 10.3, "Mn": 11.5, "Pt": 21.9, "Ga": 12.5}}, "structure": {"cell": {"a": 4.36, "c": 5.502}, "sites": [["Ti", "1a", 0, 0, 0], ["Mn", "1b", 0, 0, 0.5], ["Pt", "2d", "1/3", "2/3", 0.2542], ["Ga", "2d", "1/3", "2/3", 0.7467]], "relaxed_in": "r²SCAN", "starting_structure": "a calculated one from the Open Quantum Materials Database"}, "ground_state": {"method": "r²SCAN", "program": "our DFT code", "energy_above_hull_meV_per_atom": 18, "magnetic_order": "ferrimagnetic"}, "run_times": {"this_property": ["Our DFT code, r²SCAN single point with Bader charges (6 atoms, 972 k-points, spin-polarised): 52 s on 4 vCPUs (AMD EPYC)."]}}